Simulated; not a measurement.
{"formula": "Hf2ZnGa3", "space_group": "Cmmm", "property": "electric field gradients and quadrupole couplings", "method": {"name": "r²SCAN", "program": "dft", "known_error": "In our tests on 74 crystals, 83 quadrupole couplings of various elements lay typically 10% from the measured ones, and within 25% four times in five, though small ones can be far off."}, "notes": ["The gradients are for atoms at rest. Vzz is the tensor's principal value of largest size. A coupling is the size of eQVzz/h, for the isotope's tabulated quadrupole moment Q (Stone, IAEA, INDC(NDS)-0833, 2021). A site's number counts its element's sites in the structure's order.", "Spin–orbit coupling is left out, which can move the gradients at and beside Hf. In our tests it moved some heavy elements' by next to nothing, and Bi's in Bi₂Se₃ by over half."], "caution": "Some of these results are doubtful; see the notes after them.", "structure": {"cell": {"a": 3.918, "b": 12.67, "c": 4.108}, "sites": [["Hf", "4i", 0, 0.3452, 0], ["Zn", "2c", 0.5, 0, 0.5], ["Ga", "2a", 0, 0, 0], ["Ga", "4j", 0, 0.1742, 0.5]], "relaxed_in": "r²SCAN", "starting_structure": "a calculated one from the Alexandria database"}, "values": {"sites": {"Hf": {"Vzz_1e21_V_per_m2": 8.67, "asymmetry": 0.56, "isotope": "177Hf", "quadrupole_coupling_size_MHz": 707, "highest_NQR_line_MHz": 146}, "Zn": {"Vzz_1e21_V_per_m2": 4.57, "asymmetry": 0.13, "isotope": "67Zn", "quadrupole_coupling_size_MHz": 13.5, "highest_NQR_line_MHz": 4.03}, "Ga1": {"Vzz_1e21_V_per_m2": 11.5, "asymmetry": 0.48, "Vzz_axis": "along c", "isotope": "69Ga", "quadrupole_coupling_size_MHz": 47.7, "highest_NQR_line_MHz": 24.8}, "Ga2": {"Vzz_1e21_V_per_m2": 8.17, "asymmetry": 0.78, "Vzz_axis": "along b", "isotope": "69Ga", "quadrupole_coupling_size_MHz": 33.8, "highest_NQR_line_MHz": 18.5}}}, "ground_state": {"method": "r²SCAN", "program": "dft", "energy_above_hull_meV_per_atom": 31, "magnetic_order": "none"}, "notes_on_the_results": {"notes": ["By Löwdin's projections, Ga1's p orbital along the axis of Vzz holds 0.68 electrons, and the two across it 0.88 each on average; Ga2's p orbital along the axis of Vzz holds 0.70 electrons, and the two across it 0.86 each on average. These counts move charge from anions to cations, so they compare only between sites with like neighbours, and to about 0.03 electron. In our tests an imbalance of under 0.2 electron followed the gradient poorly.", "At Hf and Zn, a coarser mesh of k-points may change the gradient by up to a quarter, or by 0.04 × 10²¹ V/m² where it is small."]}, "run_times": {"this_property": ["r²SCAN single point with electric field gradients (6 atoms, 3,822 k-points): 23 s on 16 vCPUs (AMD EPYC).", "r²SCAN single point with electric field gradients (6 atoms, 1,920 k-points): 33 s on 4 vCPUs (AMD EPYC).", "r²SCAN single point (6 atoms, 864 k-points): 24 s on 4 vCPUs (AMD EPYC).", "Together these used 9.9 vCPU-minutes."]}}